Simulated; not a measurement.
{"formula": "Cu(NH3)2Br", "space_group": "C2/c", "property": "surface energy and band edges", "of": {"face": "(1 1 0)", "termination": "2 H, with Br at 0.15 Å beneath it as cut"}, "method": {"name": "r²SCAN+rVV10 on a slab, with HSE06 for the band edges that are marked so", "program": "dft", "known_error": "In our tests on ten faces, ionisation energies were on average 0.4 eV off in HSE06 and 0.8 in r²SCAN, and up to 1.1 and 1.7 too low (MgO), and seven faces' affinities 0.3 and 0.4 eV off on average, and up to 0.9 and 1.2; the surface energy is untested."}, "notes": ["Layers, chains or molecules can stay where the learned potential left them, with forces under the limit, so the outer atoms' moves are unsure.", "The cut breaks only long contacts, 10.1 H–Br (2.44 Å) per nm², for the two new faces together.", "The slab is bare and stoichiometric. A learned potential (PET-OMat) chose its cut and starting positions, from which r²SCAN+rVV10 relaxed it, with its middle held. A reconstruction may have been missed.", "The remaining notes are on the crystal's structure and ground state.", "r²SCAN+rVV10 puts Cu's and Ag's filled d levels too high, so such a compound's gap is typically 0.6 to 1.1 eV too narrow, and can close."], "structure": {"cell": {"a": 6.652, "b": 12.671, "c": 5.655, "beta": 114.31}, "sites": [["Cu", "4a", 0, 0, 0], ["N", "8f", 0.1731, 0.1236, 0.0924], ["H", "8f", 0.0856, 0.1915, 0.0773], ["H", "8f", 0.216, 0.3806, 0.7172], ["H", "8f", 0.2383, 0.3689, 1.0181], ["Br", "4e", 0, 0.3701, 0.25]], "relaxed_in": "r²SCAN+rVV10", "starting_structure": "a measured one from the Crystallography Open Database", "slab": {"atoms": 60, "thickness_A": 16.4, "surface_cell": {"a": 5.66, "b": 7.16, "gamma": 101.0}}}, "values": {"surface_energy_J_per_m2": 0.24, "ionisation_energy_eV": 4.62, "electron_affinity_eV": 2.31, "ionisation_energy_hse06_eV": 5.37, "electron_affinity_hse06_eV": 1.87, "gap_at_face_eV": 2.32, "tensile_surface_stress_averaged_over_directions_N_per_m": 0.2, "outer_atoms_move_out_from_slab_middle_A": {"H": {"least": -0.1, "greatest": 0.19}}}, "ground_state": {"method": "r²SCAN+rVV10", "program": "dft", "energy_above_hull_meV_per_atom": 21, "magnetic_order": "none"}, "run_times": {"this_property": ["The learned potential PET-OMat, first guess at the structure, which DFT may not use (20 atoms): 11 s on 4 vCPUs (AMD EPYC).", "The learned potential PET-OMat, screening and relaxations of candidate slabs, 3 runs (at most 128 atoms): from 2.8 min (1 face) to 17 min (13 faces) on 16 vCPUs (AMD EPYC), summing to 27 min.", "r²SCAN+rVV10 relaxation in a fixed cell, 6 runs (cell with vacuum): from 14 s (40 atoms, 9 k-points, 5 steps) to 3.0 min (120 atoms, 6 k-points, 8 steps) on 16 vCPUs (Intel Xeon), summing to 7.6 min.", "r²SCAN+rVV10 single point, 9 runs: from 11 s (40 atoms, 16 k-points, cell with vacuum) to 1.7 min (160 atoms, 6 k-points, cell with vacuum) on 16 vCPUs (Intel Xeon), summing to 4.8 min.", "r²SCAN+rVV10 single point, 3 runs: from 12 s (20 atoms, 4×4×4 k-mesh) to 25 s (20 atoms, 60 k-points) on 4 vCPUs, summing to 50 s.", "r²SCAN+rVV10 single point with band energies, 3 runs (cell with vacuum): from 32 s (60 atoms, 12 k-points, bands at 29 k-points) to 3.0 min (160 atoms, 6 k-points, bands at 17 k-points) on 16 vCPUs (Intel Xeon), summing to 4.5 min.", "r²SCAN+rVV10 single point with band energies, 2 runs (20 atoms, bands at 1 k-point): 9 s (36 k-points) and 13 s (48 k-points) on 4 vCPUs (Intel Xeon).", "HSE06 single point with band energies (20 atoms, 48 k-points, bands at 1 k-point): 24 s on 16 vCPUs (Intel Xeon).", "HSE06 single point, 3 runs (cell with vacuum): from 20 s (40 atoms, 6 k-points) to 4.0 min (120 atoms, 4 k-points) on 16 vCPUs, summing to 5.0 min.", "Together these used 13 vCPU-hours.", "These runs were for 3 cuts of its faces together."]}}